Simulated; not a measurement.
{"step": "Si–H → bare Si + H in a nearby bond", "site": "a dangling bond on Si, backed by three Si", "place": "1.0 Å into the Si from interface 2, Si(001) under Si₂N₂O", "stack": "Si₂N₂O on Si(001)", "series": ["H that leaves one passivated site, to end in a nearby bond (at H120, a dangling bond on Si, backed by three Si) in a stack of Si₂N₂O on Si(001), by the charge", "the step X–H → bare X + H in a nearby bond (X is the site's own atom), at the dangling bonds in a stack of Si₂N₂O on Si(001)"], "model": "The clean cell has 244 atoms and is 11.5 × 11.5 Å in the plane. It repeats 18 Å of Si and 10 Å of amorphous Si₂N₂O, with no vacuum. In the plane the Si has r²SCAN's lattice constant (a = 5.444 Å). The film is one small, fully bonded network of about 2.9 g/cm³, which stands in for the glass. The channel's atoms with one, two and three bonds to O or N number 2, 6 and 1 at interface 1, and 2, 6 and 1 at interface 2. The cell is one of 48 networks that were annealed by switching bonds under a model of springs, with eight H atoms on chosen sorts of site. The learned potential PET-MAD relaxed the lowest, and r²SCAN chose among eight for a low energy, a clean gap, a small field in the channel and a usual density. The first choice broke bonds as it aged, and this is a later one. The cell was aged until 47 anneals and pushes with PET-MAD proposed nothing that r²SCAN put 0.01 eV lower. r²SCAN then relaxed its atoms and its period. A real interface has many local structures, and this is only one.", "method": "Plane-wave PAW DFT in our DFT code, with waves that fade out about a cutoff of 510 eV and end at 561, the one k-point (¼, ¼, ¼) and 0.01 eV of Gaussian smearing. A model of springs sketched routes for this step, with its possible partners and the sides from which they meet. A learned potential followed those, and proposed 4 routes. The meta-GGA r²SCAN took a single point at each one's top, and relaxed the ends of each, with all atoms free in a fixed lattice. It ran a climbing-image nudged elastic band of five inner images on 3 of them, and the one with about the lowest top is given, with a preference for the named bonds and for low ends. The screened hybrid HSE06 then relaxed that route's ends and band again. The values in the double range-separated hybrid HISS are single points on HSE06's structures. The values in the GGA RPBE are single points on r²SCAN's structures. The periodic images of each stage's fitted dipole are removed by this study's own model of layered dielectrics. Every functional's start, top and end were solved with a search for lower electronic states. This is one step at one site of one model, and another mechanism can be lower. The energies have no vibrations, tunnelling or temperature.", "known_errors": "Against 10 measured activation energies of H₂'s reaction with dangling bonds and of the H's loss, with zero-point terms, HSE06 was 0.35 eV off on average (16% of their size). That missed our marks, but beat predicting no change between like cases. The others' mean misses were: HISS 0.36 eV (17%), r²SCAN 0.39 eV (18%). At the Si and Ge of a channel, its barriers counted from H₂ in the gas were on average 0.33 eV too low (21%), and its energies to free an H atom 0.48 eV too high (18%). Some of the measured barriers count from H₂ dissolved in the oxide, which could move that first error by 0.1 eV (6%) either way. Those are all in Si, SiGe, SiC or SiO₂, and no other material's, passivant's or step's energy was checked. In 162 cases drawn at random, a wider search from another seed found a top over 0.1 eV lower in r²SCAN for 11, by up to 1.05 eV (65% of its barrier). In 124 cases, VASP's r²SCAN barrier on the same structures differed by 0.01 eV on average (0.9%).", "conventions": "The reaction energy is the end's less the start's. Each is this route's own local minimum, with the reactants or the products side by side, and their lowest form can lie well under it. Atoms keep their numbers in the clean stack, but for added ones and the site's own H, which follow those, and z runs across the layers. Each near atom is given in one periodic image, so a bond may cross the cell's edge. An IAO charge is an atom's charge in our DFT code's intrinsic atomic orbitals.", "bonds_in_HSE06": {"broken": ["Si8–H245", "Si9–Si16"], "formed": ["Si9–H245", "Si16–H245"]}, "barrier_eV": {"HSE06": 2.43, "HISS": 2.7, "r²SCAN": 2.35, "RPBE": 2.18}, "reverse_barrier_eV": {"HSE06": 0.56, "HISS": 0.65, "r²SCAN": 0.53, "RPBE": 0.47}, "reaction_energy_eV": {"HSE06": 1.87, "HISS": 2.05, "r²SCAN": 1.82, "RPBE": 1.72}, "agreement_of_the_functionals": {"spread_of_the_barrier": "0.52 eV, or 21% of HSE06's barrier", "all_give_the_reaction_energy_one_sign": true}, "paths": {"HSE06": {"distance_along_it_angstrom": [0.0, 0.88, 1.62, 2.43, 2.94, 3.53, 4.09], "uncorrected_energy_eV": [0.0, 0.36, 1.43, 2.43, 2.15, 1.94, 1.87], "lengths_angstrom": {"Si8–H245": [1.47, 1.48, 1.53, 2.14, 2.6, 2.98, 3.28], "Si9–Si16": [2.35, 2.37, 2.39, 2.61, 2.9, 3.14, 3.15], "Si9–H245": [3.98, 3.18, 2.59, 1.9, 1.61, 1.55, 1.56], "Si16–H245": [3.19, 2.67, 1.97, 1.57, 1.6, 1.61, 1.65]}}, "r²SCAN": {"distance_along_it_angstrom": [0.0, 0.68, 1.25, 1.84, 2.49, 3.24, 4.11], "uncorrected_energy_eV": [0.0, 0.2, 0.79, 1.63, 2.35, 1.99, 1.82], "lengths_angstrom": {"Si8–H245": [1.48, 1.48, 1.49, 1.6, 2.18, 2.79, 3.29], "Si9–Si16": [2.35, 2.36, 2.38, 2.4, 2.61, 3.02, 3.14], "Si9–H245": [3.97, 3.39, 2.86, 2.45, 1.87, 1.57, 1.55], "Si16–H245": [3.2, 2.8, 2.33, 1.81, 1.57, 1.59, 1.65]}}}, "hydrogen's_vibrations_in_r²SCAN": {"moving_atoms_with_all_others_held": ["H245"], "harmonic_modes_per_cm": {"start": [580, 682, 2247], "top": ["691i", 669, 1766], "end": [608, 696, 2029]}, "zero_point_energy_to_add_eV": {"barrier": {"H": -0.067, "D": -0.047}, "reverse_barrier": {"H": -0.056, "D": -0.039}, "reaction_energy": {"H": -0.011, "D": -0.008}}}, "rates": {"about": "Estimates as (kT/h) exp(−barrier/kT), with any zero-point term above, and with no entropy or tunnelling. They are for atoms that already lie as at that end, so the supply of a reactant isn't in them. A barrier under 0.15 eV has none, nor has a path with no top between its ends, or an end that is held or that lies over a dip. The isotope ratio is from the harmonic partition functions of the modes above. An error of 0.1 eV is a factor of 18 at 125 °C, and of 6 at 400 °C.", "forward at 125 °C": {"log10_per_second": {"HSE06": -17.0, "HISS": -20.4, "r²SCAN": -16.0, "RPBE": -13.8}, "spread_in_decades": 6.6, "rate_over_that_with_D_for_every_moving_H": 2.0}, "forward at 400 °C": {"log10_per_second": {"HSE06": -4.5, "HISS": -6.6, "r²SCAN": -3.9, "RPBE": -2.7}, "spread_in_decades": 3.9, "rate_over_that_with_D_for_every_moving_H": 1.7}, "reverse at 125 °C": {"log10_per_second": {"HSE06": 6.5, "HISS": 5.4, "r²SCAN": 6.9, "RPBE": 7.7}, "spread_in_decades": 2.3, "rate_over_that_with_D_for_every_moving_H": 1.8}, "reverse at 400 °C": {"log10_per_second": {"HSE06": 9.4, "HISS": 8.7, "r²SCAN": 9.6, "RPBE": 10.0}, "spread_in_decades": 1.3, "rate_over_that_with_D_for_every_moving_H": 1.6}}, "electrons_in_HSE06": {"gap of Si, eV": 1.13, "start": {"iao_charges": {"H245": -0.09, "Si8": 0.11, "Si9": 0.83, "Si16": -0.07}}, "top": {"iao_charges": {"H245": 0.04, "Si8": -0.24, "Si9": 0.87, "Si16": 0.08}, "localised orbitals over the valence edge of Si": [{"eV": 0.02, "spin": "both", "filling": 1.0, "largest_shares": {"Si8": 0.37, "Si2": 0.07}}]}, "end": {"iao_charges": {"H245": -0.17, "Si8": -0.25, "Si9": 1.04, "Si16": 0.19}, "localised orbitals over the valence edge of Si": [{"eV": -0.08, "spin": "both", "filling": 1.0, "largest_shares": {"Si8": 0.36, "Si2": 0.07, "Si16": 0.07}}]}}, "ends_in_HSE06": {"start": [{"atom": "H245", "bonds_angstrom": {"Si8": 1.474}}, {"atom": "Si8", "bonds_angstrom": {"H245": 1.474, "Si16": 2.363, "Si17": 2.378, "Si2": 2.438}, "bond_angles_degrees": [103.7, 107.4, 109.9, 110.4, 111.2, 114.3]}, {"atom": "Si9", "bonds_angstrom": {"N154": 1.819, "N142": 1.825, "Si18": 2.344, "Si16": 2.348}, "bond_angles_degrees": [104.5, 105.4, 106.3, 108.0, 114.0, 118.9]}, {"atom": "Si16", "bonds_angstrom": {"Si19": 2.327, "Si9": 2.348, "Si8": 2.363, "Si24": 2.371}, "bond_angles_degrees": [94.9, 107.7, 108.2, 110.5, 112.7, 121.6]}], "end": [{"atom": "H245", "bonds_angstrom": {"Si9": 1.555, "Si16": 1.65}, "bond_angles_degrees": [158.6]}, {"atom": "Si8", "bonds_angstrom": {"Si16": 2.308, "Si17": 2.394, "Si2": 2.443}, "bond_angles_degrees": [88.3, 102.1, 105.5]}, {"atom": "Si9", "bonds_angstrom": {"H245": 1.555, "N154": 1.775, "N142": 1.78, "Si18": 2.301}, "bond_angles_degrees": [99.3, 101.5, 102.8, 112.0, 113.1, 123.7]}, {"atom": "Si16", "bonds_angstrom": {"H245": 1.65, "Si19": 2.302, "Si8": 2.308, "Si24": 2.38}, "bond_angles_degrees": [87.1, 94.7, 108.8, 111.0, 113.7, 132.0]}]}, "near_atoms_in_HSE06_angstrom": {"start": {"H245": [0.3, -1.83, -1.21], "Si16": [-0.01, -0.09, 1.44], "Si9": [-0.06, 1.88, 0.16], "Si8": [0.71, -1.97, 0.2], "N142": [-1.57, 1.84, -0.87], "N154": [1.56, 2.0, -0.65], "O242": [0.7, 0.49, -2.6], "O226": [-1.62, -0.81, -2.77], "Si214": [1.27, 2.02, -2.34], "Si19": [1.87, -0.02, 2.8], "Si24": [-1.98, -0.15, 2.75], "O240": [-2.42, -2.28, -0.72], "Si181": [-0.5, 0.04, -3.6], "Si5": [-3.22, 1.73, -0.14], "Si2": [3.14, -2.01, 0.09], "Si208": [-2.01, -2.29, -2.27], "Si4": [3.16, 2.11, 0.08], "Si200": [-1.45, 2.53, -2.5], "Si17": [-0.14, -3.91, 1.28], "Si18": [-0.24, 3.84, 1.44], "N132": [0.09, 3.29, -2.55], "O244": [-0.8, -3.32, -2.63], "N144": [3.82, -2.34, -1.49], "Si29": [1.77, -2.01, 4.1], "Si20": [1.71, -4.0, 2.79], "Si7": [-0.26, 5.69, -0.09]}, "top, those over 0.1 Å from the start": {"H245": [0.0, 0.0, 0.0], "Si16": [0.01, -0.31, 1.54], "Si8": [0.63, -2.05, -0.09]}, "end, those over 0.1 Å from the start": {"H245": [-0.14, 1.0, 1.03], "Si16": [0.04, -0.54, 1.6], "Si9": [-0.07, 2.2, 0.04], "Si8": [0.63, -1.98, -0.11], "Si17": [-0.14, -3.79, 1.26], "Si18": [-0.23, 3.99, 1.47], "Si7": [-0.28, 5.81, -0.1]}}, "other_routes_in_r²SCAN": ["Its top lies 0.07 eV over the given one's.", "Its top lies 0.09 eV over the given one's."], "run_times": ["r²SCAN relaxation in our DFT code (244 atoms): 43 s on 16 vCPUs (AMD EPYC).", "r²SCAN single point with a search for lower states in our DFT code, 5 runs (244 atoms): 87 to 224 s each on 16 vCPUs (AMD EPYC, Intel Xeon, Intel Xeon 6975P-C).", "sketches of the reaction's routes from a model of springs: 3 s on 2 vCPUs (AMD EPYC).", "searches for saddles and their ends with a learned potential, and not DFT (244 atoms): 38 s on one shared H100.", "r²SCAN single point in our DFT code, 4 runs (244 atoms): 57 to 92 s each on 16 vCPUs (AMD EPYC 9755, Intel Xeon 6975P-C, Intel Xeon Platinum 8375C).", "r²SCAN relaxation of a reaction's end in our DFT code, 8 runs (244 atoms): 64 to 192 s each on 16 vCPUs (AMD EPYC, Intel Xeon).", "r²SCAN elastic band in our DFT code, 3 runs (244 atoms): 435 to 849 s each on 16 vCPUs (AMD EPYC 9R45, Intel Xeon).", "HSE06 relaxation in our DFT code (244 atoms): 251 s on 16 vCPUs (AMD EPYC).", "HSE06 single point with a search for lower states in our DFT code (244 atoms): 364 s on 32 vCPUs (AMD EPYC).", "HSE06 relaxation of a reaction's end in our DFT code (244 atoms): 283 s on 16 vCPUs (Intel Xeon).", "HSE06 relaxation of a reaction's end in our DFT code (244 atoms): 13 s on one H100.", "HSE06 elastic band in our DFT code (244 atoms): 92 s on one H100.", "HSE06 single point with a search for lower states in our DFT code, 4 runs (244 atoms): 30 to 41 s each on one H100.", "HISS single point with a search for lower states in our DFT code, 4 runs (244 atoms): 45 to 69 s each on one H100.", "HISS single point with a search for lower states in our DFT code (244 atoms): 365 s on 32 vCPUs (AMD EPYC).", "RPBE single point with a search for lower states in our DFT code, 5 runs (244 atoms): 56 to 155 s each on 16 vCPUs (AMD EPYC, AMD EPYC 9R45, Intel Xeon).", "r²SCAN displacements of hydrogen in our DFT code, 3 runs (244 atoms): 114 to 276 s each on 16 vCPUs (AMD EPYC, AMD EPYC 9R45, Intel Xeon)."]}